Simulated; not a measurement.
{"formula": "TlCr5S8", "space_group": "C2/m", "property": "refractive index and optical absorption", "method": {"name": "r²SCAN by independent particles, moved to HSE06's gap, without excitons, local fields, phonons or spin–orbit coupling", "program": "dft", "known_error": "We have no test on magnets, and in our tests on 54 other crystals with direct gaps over 1.2 eV, it missed the refractive index measured below the gap by 3% on average."}, "notes": ["In a magnet one shift for all transitions is crude, and those within an ion's own shell, which colour many such crystals, are missing. If p, d or f levels of Tl form a band edge, spin–orbit coupling mixes them, which can brighten a weak or forbidden transition, though not one that parity forbids, and can shrink the spread between polarisations.", "Spin–orbit coupling, which is left out, narrows the band gap by an estimated 0.09 eV, and may move the onsets by as much.", "HSE06 can open a false gap in a magnetic chalcogenide, pnictide or intermetallic compound of V, Cr, Fe, Co or Ni that is really a metal, or make a real gap far too wide: in one of our tests three times the measured one.", "The onsets share the error of HSE06's gap. In our tests on 44 magnetic insulators of 3d metals, HSE06 missed the measured gap, mostly an edge of absorption, by 0.7 eV on average, and was usually too wide.", "The remaining notes are on the crystal's structure and ground state.", "r²SCAN can choose the wrong magnetic order, or give one to a crystal that really has none."], "caution": "The crystal's structure or ground state is in some doubt; see the notes after the results.", "values": {"refractive_index_at_long_wavelengths": 2.98, "electronic_permittivity": 8.87, "refractive_index_at_589_nm": 3.43, "refractive_index_at_589_nm_by_polarisation": {"at 26° from a": 3.32, "at 41° from c": 3.44, "along b": 3.54}, "birefringence_at_long_wavelengths": 0.139, "birefringence_at_589_nm": 0.221, "abbe_number": null, "onset_of_direct_absorption_at_1_per_μm_eV": 2.35, "onset_above_band_gap_eV": 0.5, "onset_of_direct_absorption_at_10_per_μm_eV": 2.58, "direct_absorption_at_589_nm_per_μm": 0, "efficiency_of_an_ideal_solar_cell_0.5_μm_thick_by_direct_absorption_percent": 12.1}, "structure": {"cell": {"a": 17.769, "b": 3.48, "c": 8.686, "beta": 104.87}, "sites": [["Tl", "2a", 0, 0, 0], ["Cr", "2d", 0, 0.5, 0.5], ["Cr", "4i", 0.1573, 0, 0.4794], ["Cr", "4i", 0.2051, 0, 0.8326], ["S", "4i", 0.0745, 0, 0.6547], ["S", "4i", 0.2615, 0, 0.3448], ["S", "4i", 0.3292, 0, 0.0138], ["S", "4i", 0.4142, 0, 0.6737]], "relaxed_in": "r²SCAN", "starting_structure": "a calculated one from the Materials Project"}, "ground_state": {"method": "r²SCAN", "program": "dft", "energy_above_hull_meV_per_atom": 0, "magnetic_order": "antiferromagnetic"}, "notes_on_the_results": {"notes": ["Every transition is moved up by 0.91 eV, which makes the least direct gap 2.22 eV, as in HSE06. The band gap in HSE06 is 1.85 eV, and without phonons nothing is absorbed between the two.", "The transition across r²SCAN's least direct gap is weak: its Kane energy 2|p|²/m is 0.04 eV, as a mean over polarisations. The first transition at that point whose mean Kane energy is 1 eV or more lies 1.46 eV higher.", "Some polarisation reaches 1 per μm at 2.30 eV, and at 2.50 eV all of them do, a spread of 0.20 eV. The first polarisation lies along b and the last at 30° from a, 90° apart.", "Up to 9 eV, the mean ε₂, smoothed, has peaks of 9.5 at 3.3 eV and 11 at 4.7 eV.", "The mean index rises by 0.7131 from 656 to 486 nm, for an Abbe number of 3.4, which doesn't count, since the crystal absorbs at or near those wavelengths.", "Sunlight (AM1.5G) offers 18.4 mA/cm² above the band gap of 1.85 eV, of which a film 500 nm thick on a mirror, with no reflection at its front, absorbs 8.6 by direct transitions. With only the radiative loss of a perfect absorber with that gap, a film's efficiency would be 12.1%. With so indirect a gap a real film also absorbs with a phonon's help, as silicon does, and could be far more efficient.", "The remaining notes are on the crystal's structure and ground state.", "Against the structure on which the magnetic orders were first compared, the lowest one's relaxation strains the crystal by up to 1.4% and shifts atoms by up to 0.09 Å.", "Without a U, the gap in r²SCAN of a compound with moments on an open d shell can be several times too narrow."]}, "run_times": {"this_property": ["HSE06 single point with band energies (28 atoms, 24 k-points, bands at 7 k-points, spin-polarised): 92 s on 32 vCPUs (AMD EPYC).", "r²SCAN single point with independent-particle optics, 2 runs (28 atoms, 96 k-points, spin-polarised): 2.0 min (1 k-point for the optics, 89 empty bands) and 56 min (152 empty bands) on 16 vCPUs (AMD EPYC).", "Together these used 16 vCPU-hours."]}}